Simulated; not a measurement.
{"formula": "Sr2Cu3Ga", "space_group": "Fmmm", "property": "electric field gradients and quadrupole couplings", "method": {"name": "r²SCAN", "program": "dft", "known_error": "In our tests on 74 crystals, 83 quadrupole couplings of various elements lay typically 10% from the measured ones, and within 25% four times in five, though small ones can be far off."}, "notes": ["The gradients are for atoms at rest. Vzz is the tensor's principal value of largest size. A coupling is the size of eQVzz/h, for the isotope's tabulated quadrupole moment Q (Stone, IAEA, INDC(NDS)-0833, 2021). A site's number counts its element's sites in the structure's order."], "caution": "Some of these results are doubtful; see the notes after them.", "values": {"sites": {"Sr1": {"Vzz_1e21_V_per_m2": -2.84, "asymmetry": 0.73, "isotope": "87Sr", "quadrupole_coupling_size_MHz": 20.9, "highest_NQR_line_MHz": 3.33}, "Sr2": {"Vzz_1e21_V_per_m2": -4.99, "asymmetry": 0.88, "isotope": "87Sr", "quadrupole_coupling_size_MHz": 36.8, "highest_NQR_line_MHz": 5.74}, "Cu1": {"Vzz_1e21_V_per_m2": 4.03, "asymmetry": 0.3, "Vzz_axis": "along a", "isotope": "63Cu", "quadrupole_coupling_size_MHz": 21.4, "highest_NQR_line_MHz": 10.9}, "Cu2": {"Vzz_1e21_V_per_m2": 4.03, "asymmetry": 0.12, "Vzz_axis": "along a", "isotope": "63Cu", "quadrupole_coupling_size_MHz": 21.4, "highest_NQR_line_MHz": 10.8}, "Ga": {"Vzz_1e21_V_per_m2": null}}}, "structure": {"cell": {"a": 8.932, "b": 8.432, "c": 14.768}, "sites": [["Sr", "8f", 0.25, 0.25, 0.25], ["Sr", "8g", 0.2436, 0, 0], ["Cu", "8i", 0, 0, 0.1669], ["Cu", "16m", 0, 0.2505, 0.4174], ["Ga", "8i", 0, 0, 0.3349]], "relaxed_in": "r²SCAN", "starting_structure": "a guess, made by putting other elements into a known structure and scaling its cell"}, "ground_state": {"method": "r²SCAN", "program": "dft", "energy_above_hull_meV_per_atom": 67, "magnetic_order": "none"}, "notes_on_the_results": {"notes": ["In 10²¹ V/m², Vzz comes out as +1.13 (asymmetry 0.26) at Ga. That isn't given as a value, since it changes much with the k-points.", "At Cu2, a coarser mesh of k-points changes the gradient by 5%.", "By Löwdin's projections, Cu1's d orbitals hold 9.77 electrons, and dxy + dx²−y² − (dxz + dyz)/2 − dz² is −0.03, with z along the axis of Vzz; Cu2's d orbitals hold 9.77 electrons, and dxy + dx²−y² − (dxz + dyz)/2 − dz² is −0.03, with z along the axis of Vzz. These counts move charge from anions to cations, so they compare only between sites with like neighbours, and to about 0.03 electron. A positive imbalance makes Vzz more positive, but uneven p orbitals, which aren't counted, often outweigh it.", "At Sr1 and Sr2, a coarser mesh of k-points may change the gradient by up to a quarter, or by 0.04 × 10²¹ V/m² where it is small.", "Where the asymmetry is near 1, Vzz's sign and axis say little."]}, "run_times": {"this_property": ["r²SCAN single point with electric field gradients, 2 runs (12 atoms): 14 s (360 k-points) and 29 s (720 k-points) on 16 vCPUs (AMD EPYC).", "r²SCAN single point (12 atoms, 360 k-points): 23 s on 16 vCPUs (AMD EPYC).", "Together these used 18 vCPU-minutes."]}}